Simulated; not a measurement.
{"formula": "Na3TmSc2Se6", "space_group": "C2/m", "property": "band gap", "method": {"name": "HSE06, without phonons or spin–orbit coupling", "program": "our DFT code", "known_error": "In our tests on six semiconductors with 4f electrons in the core, HSE06's gap was narrower than the measured one, mostly an edge of absorption, by 0.35 eV on average and by up to 0.6."}, "notes": ["HSE06's band edges were sought on its k-mesh, at points where the ground state's bands lie at or near their edges, and where its own levels pointed to a narrower gap. So a place that symmetry doesn't fix is usually taken from those bands, and is only rough.", "Real 4f levels can lie within the gap, and absorb light below it.", "Coordinates of k are in the reciprocal axes of the conventional cell.", "The remaining notes are on the crystal's structure and ground state.", "Tm is calculated as trivalent, with its 4f electrons held in the core, so their moment and levels are left out. Its PAW file is pslibrary's, regenerated with an added f projector that was set by agreement with VASP.", "Tm's empty 4f level may really lie below the conduction band, and narrow the gap."], "values": {"band_gap_eV": 2.36, "gap_type": "indirect", "valence_top_at": "Γ", "conduction_bottom_at": "zone-boundary point k = (0, 1, 0)", "least_direct_gap_eV": 2.99, "least_direct_gap_at": "near k = (0, 0.76, 0)"}, "structure": {"cell": {"a": 6.886, "b": 11.929, "c": 7.264, "beta": 108.44}, "sites": [["Na", "2a", 0, 0, 0], ["Na", "4g", 0, 0.3349, 0], ["Tm", "2d", 0, 0.5, 0.5], ["Sc", "4h", 0, 0.1669, 0.5], ["Se", "4i", 0.2324, 0, 0.7224], ["Se", "8j", 0.2451, 0.3291, 0.7222]], "relaxed_in": "r²SCAN", "starting_structure": "a calculated one from the Alexandria database"}, "ground_state": {"method": "r²SCAN", "program": "our DFT code", "energy_above_hull_meV_per_atom": 3, "band_gap_eV": 1.82, "magnetic_order_without_4f_moments": "none"}, "run_times": {"this_property": ["Our DFT code, HSE06 single point with band energies (12 atoms, 36 k-points, bands at 4 k-points): 96 s on 16 vCPUs (Intel Xeon)."]}}